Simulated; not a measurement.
{"formula": "NaTmMgCl6", "space_group": "P-31c", "property": "band gap", "method": {"name": "HSE06, without phonons or spin–orbit coupling", "program": "our DFT code"}, "notes": ["HSE06's band edges were sought on its k-mesh, at points where the ground state's bands lie at or near their edges, and where its own levels pointed to a narrower gap. So a place that symmetry doesn't fix is usually taken from those bands, and is only rough.", "Real 4f levels can lie within the gap, and absorb light below it.", "Coordinates of k are in the reciprocal axes of the conventional cell.", "The remaining notes are on the crystal's structure and ground state.", "Tm is calculated as trivalent, with its 4f electrons held in the core, so their moment and levels are left out. Its PAW file is pslibrary's, regenerated with an added f projector that was set by agreement with VASP.", "Tm's empty 4f level may really lie below the conduction band, and narrow the gap."], "values": {"band_gap_eV": 6.71, "gap_type": "indirect", "valence_top_at": "Γ", "conduction_bottom_at": "near k = (0.67, −0.33, 0.19)", "least_direct_gap_eV": 6.78, "least_direct_gap_at": "Γ"}, "structure": {"cell": {"a": 6.516, "c": 12.044}, "sites": [["Na", "2b", 0, 0, 0], ["Tm", "2c", "1/3", "2/3", 0.25], ["Mg", "2d", "2/3", "1/3", 0.25], ["Cl", "12i", 0.0106, 0.3598, 0.6312]], "relaxed_in": "r²SCAN+rVV10", "starting_structure": "a calculated one from the Alexandria database"}, "ground_state": {"method": "r²SCAN+rVV10", "program": "our DFT code", "energy_above_hull_meV_per_atom": 0, "band_gap_eV": 5.81, "magnetic_order_without_4f_moments": "none"}, "notes_on_the_results": {"on_the_method": {"known_error": "In our tests on 19 halides to which it gave over 6 eV, HSE06 was 2 eV narrower than the measured gap on average."}}, "run_times": {"this_property": ["Our DFT code, HSE06 single point with band energies (18 atoms, 18 k-points, bands at 6 k-points): 2.3 min on 16 vCPUs (Intel Xeon)."]}}